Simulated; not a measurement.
{"formula": "C15H16O2S", "space_group": "P-1", "property": "orbital make-up of the electronic states", "method": {"name": "r²SCAN+rVV10, with Löwdin's projections of the states", "program": "our DFT code", "known_error": "In our tests on 61 crystals, our DFT code and VASP agreed within 0.05 eV on a centre and 1 point on a share nine times in ten, but another choice of orbitals often changes a share by 10 to 60% of itself, and typically moves a centre by 0.1 eV, or by 0.3 for an early metal's d and 0.7 for a metal's p."}, "notes": ["Our DFT code projects the states on free atoms' orbitals, made orthogonal by Löwdin's method, and our own script averages over energy, so counts and shares are approximate.", "A shell's centre is the mean energy of the middle 80% of its filled states, over all its element's atoms, and its marks are the means around their 10% and 90% points. Its count includes its share of the bonds, so a formally empty shell has one too.", "What a shell has below the lowest energy that is counted, as in the 2s bands of N, O and F, is left out, so its count can be short.", "Energies are from the valence-band top, and states are counted down to −12 eV. A shell may have gaps between its marks, so its centre is a mean and needn't be a level. Weight in a distant band can pull a mark far out, and the centre too.", "The shares of the highest filled and the lowest empty state are means over any states that are degenerate with them. Those within 0.3 eV can differ, since a flatter band nearby can outweigh that state.", "The rest of the states lies in shells that aren't named, such as most elements' outer s, or in no orbital, as between the atoms.", "The remaining notes are on the crystal's structure and ground state.", "In a crystal of molecules, the gap in r²SCAN+rVV10 was typically 35 to 45% narrower than by G₀W₀ in our tests."], "structure": {"cell": {"a": 6.917, "b": 8.642, "c": 10.465, "alpha": 91.65, "beta": 99.81, "gamma": 95.59}, "sites": [["C", "2i", 0.0263, 0.2976, 0.0504], ["C", "2i", 0.0953, 0.885, 0.7946], ["C", "2i", 0.0804, 0.2265, 0.182], ["C", "2i", 0.1175, 0.5074, 0.2747], ["C", "2i", 0.1338, 0.3509, 0.2921], ["C", "2i", 0.1523, 0.7787, 0.3591], ["C", "2i", 0.1743, 0.6171, 0.379], ["C", "2i", 0.2046, 0.3064, 0.4176], ["C", "2i", 0.2521, 0.5698, 0.5036], ["C", "2i", 0.2574, 0.1331, 0.1775], ["C", "2i", 0.2665, 0.4109, 0.5246], ["C", "2i", 0.3425, 0.3537, 0.651], ["C", "2i", 0.3765, 0.2021, 0.6788], ["C", "2i", 0.4525, 0.183, 0.8106], ["C", "2i", 0.4761, 0.3195, 0.8839], ["H", "2i", 0.0088, 0.7951, 0.0257], ["H", "2i", 0.0652, 0.9373, 0.7004], ["H", "2i", 0.103, 0.6383, 0.9535], ["H", "2i", 0.0616, 0.5499, 0.1806], ["H", "2i", 0.1273, 0.9793, 0.8695], ["H", "2i", 0.0883, 0.808, 0.2599], ["H", "2i", 0.1484, 0.3761, 0.0278], ["H", "2i", 0.227, 0.8238, 0.7977], ["H", "2i", 0.2124, 0.1835, 0.433], ["H", "2i", 0.2215, 0.0465, 0.0964], ["H", "2i", 0.2821, 0.7779, 0.5659], ["H", "2i", 0.2953, 0.0717, 0.2666], ["H", "2i", 0.349, 0.1075, 0.6059], ["H", "2i", 0.3873, 0.2093, 0.1643], ["H", "2i", 0.4874, 0.0728, 0.8499], ["H", "2i", 0.4693, 0.662, 0.0133], ["O", "2i", 0.1985, 0.8836, 0.4454], ["O", "2i", 0.3116, 0.6752, 0.6016], ["S", "2i", 0.4063, 0.4712, 0.7921]], "relaxed_in": "r²SCAN+rVV10", "starting_structure": "a measured one from the Crystallography Open Database"}, "values": {"filled_shells": {"C 2p": {"electrons_per_atom": 2.8, "centre_eV": -5.12, "lower_mark_eV": -9.3, "upper_mark_eV": -1.6}, "H 1s": {"electrons_per_atom": 0.7, "centre_eV": -5.65, "lower_mark_eV": -9.7, "upper_mark_eV": -3.2}, "O 2p": {"electrons_per_atom": 4.6, "centre_eV": -4.98, "lower_mark_eV": -9.2, "upper_mark_eV": -1.4}, "S 3p": {"electrons_per_atom": 3.7, "centre_eV": -3.66, "lower_mark_eV": -7.7, "upper_mark_eV": -1.3}}, "shares_within_0.3_eV_of_the_valence_band_top_percent": {"C 2p": 85, "O 2p": 11, "S 3p": 3, "the rest": 1}, "shares_within_0.3_eV_of_the_conduction_band_bottom_percent": {"C 2p": 76, "O 2p": 20, "S 3p": 1, "the rest": 3}, "shares_of_the_highest_filled_state_percent": {"C 2p": 81, "O 2p": 11, "S 3p": 6, "the rest": 1}, "shares_of_the_lowest_empty_state_percent": {"C 2p": 78, "O 2p": 16, "S 3p": 3, "the rest": 4}}, "ground_state": {"method": "r²SCAN+rVV10", "program": "our DFT code", "energy_above_hull_meV_per_atom": 150, "magnetic_order": "none"}, "notes_on_the_results": {"notes": ["The remaining notes are on the crystal's structure and ground state.", "Its volume ends 8% smaller than in the measured structure from which it began. The calculation leaves out thermal and zero-point expansion."]}, "run_times": {"this_property": ["Our DFT code, r²SCAN+rVV10 single point with density of states (68 atoms, 36 k-points, 336-point k-mesh for the density of states): 1.7 min on 16 vCPUs (AMD EPYC)."]}}